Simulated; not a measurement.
{"film": "hydrogenated amorphous silicon nitride (SiN:H) with 20% H", "gas": "CO", "method": "Plane-wave PAW DFT in VASP 6.6.1, at Γ, in fixed periodic cells with one neutral molecule or atom of the gas. The learned potential PET-MAD-S 1.6, with D3, proposed the sites and paths, and chose the optimiser's steps. Any structure here was then relaxed on r²SCAN+rVV10's own forces, with a cutoff of 400 eV and VASP's standard PAW datasets for most non-metals. Those settings also gave the vibrations, and leave multiple bonds such as N₂'s about 1% too long. Energies are single points at those structures, with more accurate datasets and a cutoff of 600 eV, in r²SCAN+rVV10, rev-vdW-DF2, PBE0-D3(BJ) and r²SCAN. The last lacks long-range dispersion, and any of them may prefer another site or path than the first's. Spin is assumed to be absent. Energies have no zero-point or thermal term, unless they say so.", "cells": "The film is modelled by 5 periodic cells, with no surface, which were chosen from 12 for a low energy and a wide gap. Each was built from chosen groups, with no dangling bond, by Wooten, Winer and Weaire's bond switching on our own rough springs, at a chosen 2.5 g/cm³, so its chemistry is assumed, and a deposited film has more defects. The learned potential PET-MAD-S 1.6 then relaxed each, with or without a brief anneal, and kept whichever of 40 or more local disturbances lowered it, and r²SCAN+rVV10 relaxed it to zero stress. Relaxing them left one twofold N, in the fourth. This case tried 5 of them, with their atoms relaxed again in VASP.", "check_against_measurements": "This case has no verdict of its own. r²SCAN+rVV10's medians, with zero-point energy, were compared with measurements by marks that were set beforehand. Plain, melt-quenched amorphous SiO₂ passes, against silica glass. For He, Ne, H₂, O₂, Ar and N₂ the barriers to diffusion are off by 0.11 eV (14%) on average, and the permeabilities, at 200 to 1,000 °C, by a factor of 5. With Kr too, the permeabilities' activation energies are off by 0.16 eV (19%). Ar's barriers are too high, and O₂'s and N₂'s too low. SiO₂ of ordinary density that was built by bond switching is too open: its permeabilities are about 30 times too high, and their activation energies just miss their mark of 25%. A looser set of four barriers to diffusion, whose real films may differ from these cells, is off by 44%, and misses its mark of 35%. He's in amorphous ZrSiO₄ is within 1%, and water's is too low by under 10% in SiO₂ and by about a quarter in porous SiCOH, but H₂'s in hydrogenated carbon is six times too high. Against membranes that probably have pores or defects, with no mark, the activation energies of He and H₂ in SiC:H are six to eight times too high, and in the most methylated SiCOH, He's is about 20% too high and CO₂'s a third of the measured one. So a deposited film may pass a gas far more easily than these cells do.", "known_errors": "These are of the barrier to permeation in r²SCAN+rVV10, with percentages of the values' mean size. A case's cells scatter by 0.42 eV (37%) on average, as a standard deviation, so a median of five is itself rough. In cells of 22 films, nearly all of light elements, eight k-points or single points in a second code (our DFT code) each moved it by under 0.01 eV (under 1%) on average. Relaxing at the final settings moved it by 0.02 eV (1%), mostly through one cell that fell by a fifth. In the learned potential, eight copies of the cell with one molecule lowered it by 0.04 eV (3%) on average, and by up to 0.12 eV, in the 20 that converged. A harder search from another seed gave the same value, to 0.03 eV, in 24 of 28 cells, a lower one in two, a higher one in one, and no path in one. ", "film_alone": {"atoms_in_a_cell": {"Si": 44, "N": 62, "H": 26}, "density_g_per_cm3": 2.52, "median_gap_at_Γ_eV": {"r²SCAN+rVV10": 4.0, "rev-vdW-DF2": 3.49, "PBE0-D3(BJ)": 5.73, "r²SCAN": 4.16}}, "definitions": "A cell's path is the lowest that was found on which the gas can go on without end, in any one direction, through the periodic film. A window is a narrow place between two voids, and a top is a maximum of the energy along a path. The barrier to permeation is the highest top's energy minus the free gas's, and is negative where the whole path lies below that. The barrier to diffusion is that top's energy minus the cell's lowest site's, for a gas that has come to equilibrium among the sites. The gas has to stay whole, with no new covalent bond, though it may bind to a metal's ion, and H₂O, NH₃, HF and H₂ to any cation. Nothing here includes pinholes, cracks, grain boundaries, pores wider than a cell or transport after a reaction, any of which can carry far more in a real film. The potential searched the windows, dropping any hop in which the gas reacts, and it alone shows that a path joins up. DFT converged those of its tops that could be the highest, and their rivals, and then relaxed to both sides of the highest. A ring is a loop of the film's bonds at that top. The gas is followed in straight lines from the top to the minima on both sides, and may cross the smallest ring well before or after the top, which counts only if that ring is still whole. A larger ring is also named if one was found around the gas at the top. A top's lowest vibration is taken for the one along the path, and is left out. The gas's vibrations are harmonic, with the film held. One whose force constant is negative or under 0.05 eV/Å² is listed as soft, and is raised to that wherever it's used. The film's strain energy is that of its atoms as they stand, with the gas taken away, minus the relaxed film's. Two of the film's atoms count as bonded up to 0.33 Å beyond their covalent radii's sum, but not a metal to a metal, Si or Ge, nor two cations that only share an edge. A bond is listed as broken or made only if their distance also changes by more than 0.5 Å.", "cells_with_a_value": 5, "doubts": ["Some of these results are doubtful; see the notes after them."], "median_barrier_to_permeation_eV": {"r²SCAN+rVV10": 2.59, "rev-vdW-DF2": 2.52, "PBE0-D3(BJ)": 2.55, "r²SCAN": 2.93}, "methods_with_dispersion_agree_on_that": {"on_the_sign": true, "spread_eV": 0.07, "as_a_percent_of_r²SCAN+rVV10's": 3}, "median_barrier_to_diffusion_eV": {"r²SCAN+rVV10": 2.27, "rev-vdW-DF2": 2.1, "PBE0-D3(BJ)": 2.31, "r²SCAN": 2.32}, "r²SCAN+rVV10's_medians_with_the_gas's_zero-point_energy_eV": {"permeation": 2.65, "diffusion": 2.29}, "rough_permeability": {"about": "By transition-state theory at each cell's highest top alone: (kT/h) × (q_top/q_gas) × exp(−E/kT) × L²/(3V) ÷ RT. E is the barrier to permeation with no zero-point energy, L the path's repeat and V the cell's volume. q_top is the partition function of the gas's vibrations there, less the lowest, and q_gas the free ideal gas's in a unit volume, both from the bottoms of their wells. Every method takes r²SCAN+rVV10's vibrations. For a dilute gas, the flux through a film is this times the difference in pressure, divided by the thickness. It leaves out other paths and tops, tunnelling, the film's own motion and any change in the film on heating. It's therefore uncertain by a power of ten at best, and by many where the barrier is high, the film is cold or the cells differ.", "median_log10_of_mol_per_m_s_Pa": {"25 °C": {"r²SCAN+rVV10": -60.7, "rev-vdW-DF2": -59.5, "PBE0-D3(BJ)": -60.0, "r²SCAN": -66.4}, "200 °C": {"r²SCAN+rVV10": -44.2, "rev-vdW-DF2": -43.4, "PBE0-D3(BJ)": -43.7, "r²SCAN": -47.8}, "400 °C": {"r²SCAN+rVV10": -35.7, "rev-vdW-DF2": -35.2, "PBE0-D3(BJ)": -35.4, "r²SCAN": -38.3}}, "r²SCAN+rVV10's_in_each_cell": {"25 °C": [-47.9, -70.4, -60.7, -74.8, -33.0], "200 °C": [-36.1, -50.2, -44.2, -53.1, -26.7], "400 °C": [-30.1, -39.9, -35.7, -42.0, -23.4]}}, "by_cell": {"cell 1": {"search": "The potential tried 71 windows and relaxed 17 hops among 34 sites, in 19,885 force calls. The path repeats after 11.0 Å. DFT was run at 1 of its 6 tops, and at 1 of rival paths.", "highest_top": {"energy_above_the_free_gas_eV": {"r²SCAN+rVV10": 1.83, "rev-vdW-DF2": 1.93, "PBE0-D3(BJ)": 1.75, "r²SCAN": 2.14}, "r²SCAN+rVV10": {"it_is": "a converged saddle", "zero-point_energy_above_the_free_gas's_eV": 0.06, "gas's_wavenumbers_per_cm": [220, 240, 340, 430, 1980], "gas's_bonds_Å": [1.158], "nearest_contacts_Å": "O···H 2.07, O···H 2.13, O···H 2.18, C···H 2.22, C···N 2.25, O···H 2.30", "gas's_Bader_charge": -0.18, "from_its_centre_to_the_untouched_film's_nearest_atom_Å": 1.26, "film's_largest_move_Å": "H 1.11", "film's_strain_energy_eV": 0.61, "film's_bonds_changed": "none", "gas's_atoms_from_its_centre_Å": "O 0.06 0.47 0.15; C -0.08 -0.62 -0.20", "film's_atoms_within_4_Å_of_that_centre": "H 1.22 0.69 -1.68; H -1.41 0.92 -1.56; H -1.03 0.83 1.87; N 1.57 -0.25 -1.69; H -0.69 -1.31 1.81; H 1.65 0.71 1.55; N -2.67 -0.73 0.23; N 1.34 0.47 2.49; Si -2.55 0.04 -1.34; Si -2.41 0.47 1.60; Si 0.30 -0.84 2.80; Si 2.77 -0.85 -0.64; N 2.23 -2.25 0.21; N 3.38 0.38 0.35; H -2.00 2.80 -1.01; Si 1.52 -1.09 -3.16; N -3.12 1.93 0.98; N -2.57 -1.08 -2.62; H -0.35 3.63 1.18; H 2.74 2.75 -0.55; N 1.37 -2.20 3.01"}}, "barrier_to_diffusion_eV": {"r²SCAN+rVV10": 1.88, "rev-vdW-DF2": 1.88, "PBE0-D3(BJ)": 1.83, "r²SCAN": 1.87}, "the_step_across_that_top_in_r²SCAN+rVV10": {"gas's_move_Å": 4.7, "film's_largest_move_Å": 0.6, "smallest_ring_found_that_the_gas_passes_through": "Si₈N₈", "larger_ring_found_around_the_gas_at_the_top": "Si₉N₉", "top_above_the_minima_on_its_two_sides,_at_the_relaxations'_settings_eV": [0.82, 1.85]}}, "cell 2": {"search": "The potential tried 72 windows and relaxed 34 hops among 50 sites, in 27,198 force calls. The path repeats after 15.5 Å. DFT was run at 1 of its 6 tops, and at 7 of rival paths.", "highest_top": {"energy_above_the_free_gas_eV": {"r²SCAN+rVV10": 3.17, "rev-vdW-DF2": 3.16, "PBE0-D3(BJ)": 3.15, "r²SCAN": 3.51}, "r²SCAN+rVV10": {"it_is": "a converged saddle", "zero-point_energy_above_the_free_gas's_eV": 0.07, "gas's_wavenumbers_per_cm": [250, 290, 350, 420, 2000], "gas's_bonds_Å": [1.155], "nearest_contacts_Å": "C···H 1.99, O···H 2.07, C···N 2.27, O···H 2.31, O···H 2.31, O···N 2.47", "gas's_Bader_charge": -0.19, "from_its_centre_to_the_untouched_film's_nearest_atom_Å": 1.47, "film's_largest_move_Å": "H 0.81", "film's_strain_energy_eV": 1.18, "film's_bonds_changed": "none", "gas's_atoms_from_its_centre_Å": "O 0.44 0.20 -0.12; C -0.58 -0.27 0.16", "film's_atoms_within_4_Å_of_that_centre": "H 0.90 -1.42 -1.32; H -1.64 0.19 -1.46; N 0.22 -2.08 -0.96; H 1.15 0.87 1.97; N -1.05 0.64 -2.17; N 0.24 0.68 2.42; N -1.38 2.15 0.06; Si -0.64 2.03 1.68; Si 0.73 -2.61 0.65; H 2.60 1.01 -0.26; N 2.33 1.69 0.44; Si -0.77 2.24 -1.68; N -0.16 -2.25 2.12; N 2.34 -1.93 0.69; Si 0.55 -0.91 3.09; Si 1.44 3.06 -0.02; N 0.85 2.87 -1.60; H 1.54 0.85 -3.04; Si -0.83 -2.72 -2.14; N 0.51 3.34 1.47; Si -1.35 -0.15 -3.64; H -1.73 2.34 2.63"}}, "barrier_to_diffusion_eV": {"r²SCAN+rVV10": 2.97, "rev-vdW-DF2": 2.85, "PBE0-D3(BJ)": 2.99, "r²SCAN": 3.0}}, "cell 3": {"search": "The potential tried 71 windows and relaxed 6 hops among 36 sites, in 14,494 force calls. The path repeats after 11.1 Å. DFT was run at 1 of its 5 tops, and at 0 of rival paths.", "highest_top": {"energy_above_the_free_gas_eV": {"r²SCAN+rVV10": 2.59, "rev-vdW-DF2": 2.52, "PBE0-D3(BJ)": 2.55, "r²SCAN": 2.93}, "r²SCAN+rVV10": {"it_is": "a converged saddle", "zero-point_energy_above_the_free_gas's_eV": 0.07, "gas's_wavenumbers_per_cm": [180, 280, 360, 460, 1980], "gas's_bonds_Å": [1.157], "nearest_contacts_Å": "C···H 2.24, C···H 2.37, C···N 2.43, C···N 2.48, O···N 2.49, O···N 2.62", "gas's_Bader_charge": -0.2, "from_its_centre_to_the_untouched_film's_nearest_atom_Å": 1.66, "film's_largest_move_Å": "N 0.88", "film's_strain_energy_eV": 1.07, "film's_bonds_changed": {"made": {"Si–N": 1}}, "gas's_atoms_from_its_centre_Å": "O 0.00 0.43 -0.24; C 0.00 -0.58 0.32", "film's_atoms_within_4_Å_of_that_centre": "H -1.49 0.62 1.49; N -2.17 1.01 0.84; Si 2.54 0.33 0.42; N 2.29 -0.43 -1.17; N 1.94 -0.59 1.78; N -2.32 -1.41 0.05; Si 1.29 -1.84 -1.73; H -0.93 -1.41 2.34; Si -2.85 0.13 -0.49; N 2.08 2.06 0.50; N -0.14 -2.75 -1.15; N -2.16 0.85 -1.93; N 0.60 1.39 2.76; Si -1.13 -0.15 -2.95; N 0.45 -0.95 -3.08; H 0.10 -3.24 -0.28; H 2.26 -1.56 1.79; Si 0.91 2.71 1.66; Si -2.29 -1.62 1.78; Si -1.89 -2.45 -1.28; Si -2.08 2.68 0.80; N -0.57 3.44 1.02; Si 1.68 0.17 3.34; N -2.16 -1.56 -2.67; H 0.10 1.79 3.55"}}, "barrier_to_diffusion_eV": {"r²SCAN+rVV10": 2.27, "rev-vdW-DF2": 2.1, "PBE0-D3(BJ)": 2.31, "r²SCAN": 2.32}}, "cell 4": {"search": "The potential tried 71 windows and relaxed 11 hops among 36 sites, in 16,301 force calls. The path repeats after 15.7 Å. DFT was run at 1 of its 6 tops, and at 0 of rival paths.", "highest_top": {"energy_above_the_free_gas_eV": {"r²SCAN+rVV10": 3.43, "rev-vdW-DF2": 3.41, "PBE0-D3(BJ)": 3.45, "r²SCAN": 3.75}, "r²SCAN+rVV10": {"it_is": "a converged saddle", "zero-point_energy_above_the_free_gas's_eV": 0.07, "gas's_wavenumbers_per_cm": [270, 310, 360, 430, 1930], "gas's_bonds_Å": [1.163], "nearest_contacts_Å": "C···H 1.89, C···H 2.16, C···Si 2.27, C···N 2.37, O···N 2.42, O···N 2.47", "gas's_Bader_charge": -0.28, "from_its_centre_to_the_untouched_film's_nearest_atom_Å": 0.84, "film's_largest_move_Å": "H 1.24", "film's_strain_energy_eV": 1.53, "film's_bonds_changed": "none", "gas's_atoms_from_its_centre_Å": "O -0.33 -0.35 -0.12; C 0.44 0.47 0.16", "film's_atoms_within_4_Å_of_that_centre": "H 1.35 -0.79 1.24; Si 1.98 -1.19 -0.08; N -0.67 1.38 2.05; H 1.16 1.94 -1.24; N -2.69 0.20 -0.05; N -0.95 -0.32 -2.51; Si -2.17 0.44 1.68; N 1.92 -0.92 -1.85; Si 0.72 0.14 -2.76; Si -2.29 0.51 -1.77; N 0.87 1.81 -2.21; H -1.07 -1.34 -2.52; N -1.85 -1.08 2.39; H -1.29 2.90 -0.54; N 1.76 -2.84 0.21; Si 0.73 0.91 3.16; N -1.91 2.22 -1.92; N -0.65 3.46 0.03; N 3.50 -0.58 0.42; N 2.41 0.91 2.51; Si -0.78 3.12 1.68; Si -0.59 -1.87 3.28; N 0.18 -3.15 2.35; Si -0.42 2.89 -2.66"}}, "barrier_to_diffusion_eV": {"r²SCAN+rVV10": 3.84, "rev-vdW-DF2": 3.82, "PBE0-D3(BJ)": 3.9, "r²SCAN": 3.92}, "the_step_across_that_top_in_r²SCAN+rVV10": {"gas's_move_Å": 6.7, "film's_largest_move_Å": 0.9, "smallest_ring_found_that_the_gas_passes_through": "Si₆N₆", "top_above_the_minima_on_its_two_sides,_at_the_relaxations'_settings_eV": [1.23, 3.34]}}, "cell 5": {"search": "The potential tried 71 windows and relaxed 27 hops among 38 sites, in 21,733 force calls. The path repeats after 11.3 Å. DFT was run at 2 of its 8 tops, and at 1 of rival paths.", "highest_top": {"energy_above_the_free_gas_eV": {"r²SCAN+rVV10": 0.97, "rev-vdW-DF2": 1.15, "PBE0-D3(BJ)": 0.9, "r²SCAN": 1.24}, "r²SCAN+rVV10": {"it_is": "a converged saddle", "zero-point_energy_above_the_free_gas's_eV": 0.06, "gas's_wavenumbers_per_cm": [180, 240, 310, 380, 2000], "gas's_bonds_Å": [1.156], "nearest_contacts_Å": "C···H 1.84, C···H 1.99, O···H 2.11, O···H 2.12, O···H 2.32, C···H 2.37", "gas's_Bader_charge": -0.15, "from_its_centre_to_the_untouched_film's_nearest_atom_Å": 1.87, "film's_largest_move_Å": "H 0.58", "film's_strain_energy_eV": 0.31, "film's_bonds_changed": "none", "gas's_atoms_from_its_centre_Å": "O 0.29 0.27 -0.29; C -0.39 -0.36 0.39", "film's_atoms_within_4_Å_of_that_centre": "H 0.95 -1.49 0.95; H -1.99 0.69 0.93; H 0.20 2.35 0.06; H 1.06 1.42 1.57; N -0.70 -2.19 -1.16; H 1.16 1.43 -1.85; H -1.62 -2.05 -0.74; N -0.42 2.69 0.81; N 1.67 -1.62 1.65; Si -1.95 2.09 0.44; H 2.36 1.91 -0.24; N 1.88 1.15 2.12; Si -0.53 -1.43 -2.79; N 0.67 2.21 -2.28; N -2.23 1.97 -1.29; Si 2.72 -0.29 1.79; H 0.93 -1.29 -2.99; N -1.23 0.20 -3.22; Si -0.98 1.94 -2.70; Si -0.06 -3.73 -0.56; N 3.83 -0.13 0.43; Si 3.70 1.35 -0.44"}}, "barrier_to_diffusion_eV": {"r²SCAN+rVV10": 1.42, "rev-vdW-DF2": 1.6, "PBE0-D3(BJ)": 1.39, "r²SCAN": 1.45}, "the_step_across_that_top_in_r²SCAN+rVV10": {"gas's_move_Å": 2.2, "film's_largest_move_Å": 1.5, "smallest_ring_found_that_the_gas_passes_through": "Si₈N₈", "larger_ring_found_around_the_gas_at_the_top": "Si₉N₉", "top_above_the_minima_on_its_two_sides,_at_the_relaxations'_settings_eV": [0.07, 0.45]}}}, "notes_on_the_results": {"doubts": ["The gas broke up or bonded to the film in 145 of the learned potential's 984 relaxations to a site. Those runs are left out. Many starts force it into tight places, so that share isn't a likelihood. Such a reaction could hold it more tightly, or carry it through in another form. A path also has to go round any hop in which it reacts, which can make the barrier far higher.", "The relaxations from the two sides of cell 2's highest top ended in about the same place, so DFT hasn't shown what it joins.", "In r²SCAN+rVV10 the gas reacts with the film on its way down from cell 3's highest top. That top is still counted, but the gas wouldn't stay whole on that path."]}, "run_times": ["r²SCAN+rVV10 relaxation and vibrations of the free gas, in VASP (2 atoms): 667 s on 16 vCPUs (AMD EPYC).", "single points in r²SCAN+rVV10, then rev-vdW-DF2, then r²SCAN, then PBE0-D3(BJ), in VASP, 16 runs (2 to 134 atoms): 187 to 2,034 s each on 16 vCPUs (AMD EPYC, Intel Xeon).", "r²SCAN+rVV10 relaxation of the film alone, in VASP, 7 runs (132 atoms): 137 to 425 s each on 16 vCPUs (AMD EPYC, Intel Xeon).", "the search for sites and paths with the learned potential PET-MAD-S 1.6, 5 runs (134 atoms): 2,433 to 7,780 s each on 16 vCPUs (AMD EPYC, Intel Xeon).", "r²SCAN+rVV10 relaxation of the gas at a site, in VASP, 12 runs (134 atoms): 163 to 1,195 s each on 16 vCPUs (AMD EPYC).", "r²SCAN+rVV10 search for the saddle at a top, in VASP, 15 runs (134 atoms): 329 to 2,809 s each on 16 vCPUs (AMD EPYC, Intel Xeon).", "r²SCAN+rVV10 relaxations from both sides of the highest top, in VASP, 5 runs (134 atoms): 1,173 to 2,116 s each on 16 vCPUs (AMD EPYC).", "single points in r²SCAN+rVV10, in VASP, 10 runs (132 atoms): 174 to 406 s each on 16 vCPUs (AMD EPYC, Intel Xeon).", "r²SCAN+rVV10 vibrations of the gas in the held film, in VASP, 10 runs (134 atoms): 640 to 1,279 s each on 16 vCPUs (AMD EPYC, Intel Xeon)."]}